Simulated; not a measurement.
{"property": "adsorption energy", "adsorbate": "SF6", "adsorbate_name": "sulfur hexafluoride", "adsorbate_formula": "F6S", "surface": "Mo(110), with half a layer of O in threefold hollows (2×1)", "series": ["Adsorption of fluorinating gases on Mo(110), with half a layer of O in threefold hollows (2×1), changing the gas", "Adsorption of the compounds MF6 on Mo(110), with half a layer of O in threefold hollows (2×1), changing the central atom M", "Adsorption of SF6 on metals with adsorbed O, changing the metal, with its usual cover of O", "Adsorption of SF6 on the metals, nitrides and oxides that meet in selective deposition, changing the surface"], "definition": "The energy of the slab with one adsorbate, less those of the relaxed clean slab and the free adsorbate, so that a negative one means binding. It has no zero-point, thermal or spin–orbit term.", "method": "Plane-wave PAW DFT, with a dipole correction and Gaussian smearing of 0.2 eV, extrapolated to none. r²SCAN+rVV10 relaxed the slabs at a cutoff of 570 eV with a Γ-centred 3×3 mesh. rev-vdW-DF2 and vdW-DF2 each relaxed the lowest structure and its references again, with no search of its own (so a looser form may be lower in it) and with the slab scaled to its own lattice, at 510 eV (570 for vdW-DF2). The free adsorbate is in a box, at Γ with 0.01 eV of smearing. The DFT code's cutoffs are the middle of a smooth edge, and its single points have its search for lower electronic states. The slab's runs have no spin.", "slab": "The slab was cut from the bulk crystal, with 4 atomic layers. The lowest 2 are held at the bulk's places. Its cell has 64 Mo and 8 O, and one adsorbate on one side, which is 0.89 per nm².", "search": "The learned potential PET-MAD with D3 and another learned potential proposed poses from 240 starts and 48 further moves. DFT took a few steps in 13 trials, and went on to relax 7. The search was for the whole molecule, and didn't look for its reactions, whose products may lie much lower. Starts were put in contact, so a barrier may lie between the gas and a structure here.", "known_errors": "This sort of face wasn't checked against measurements. On others r²SCAN+rVV10 mostly bound small adsorbates too strongly, with mean errors of 23% for atoms, radicals and CO on bare metals, 31% for other molecules there and 41% on bare conducting compounds. Against the RPA on its own structures, on Cu, Ru, Mo and TiN, r²SCAN+rVV10 bound molecules more strongly by 0.42 eV on average (44%, in 38 cases), and atoms and radicals by 0.45 eV (12%, in 17). rev-vdW-DF2 did so by 21% and 13%. In 70 random cases, two searches that were at least as thorough as this one differed by over 0.05 eV in five (by up to 1.2 eV, or about 50%), and in a sixth only one of them found a minimum with the molecule whole. So a lower structure is missed in a few per cent or more. In 25 cases, 1.3 to 2 times the area moved the energy by 0.02 eV on average (1%), and 0.19 at most. On ten metallic faces two more held layers moved CO's and O's energies by 0.06 eV on average (2%), and by 0.13 at most.", "notes": ["The pattern of O is borrowed from W(110)."], "adsorption_energy_eV": {"r²SCAN+rVV10": -0.33, "rev-vdW-DF2": -0.23, "vdW-DF2": null}, "why_null": {"vdW-DF2": "It didn't keep this form in that functional. It is split into F3S (bonded to the surface's O) and 3 × F (bonded to the surface's Mo). Within the adsorbate 3 S–F bonds opened."}, "agreement": "The 2 functionals agree on the sign. They span 0.10 eV, or 30% of r²SCAN+rVV10's value.", "lower_product_from_another_start": {"about": "So in r²SCAN+rVV10 the whole adsorbate is at best metastable. The barrier to this wasn't calculated and may be high, and other products may lie lower.", "binding": "It is split into F3S (bonded to the surface's O) and 3 × F (bonded to the surface's Mo). Within the adsorbate 3 S–F bonds opened.", "energy_from_the_same_zero_eV": {"r²SCAN+rVV10": -4.49, "rev-vdW-DF2": -4.38, "vdW-DF2": -5.15}}, "in_r²SCAN+rVV10": {"geometry": {"about": "A bond here is a distance within 0.4 Å of the sum of two covalent radii, or 0.3 Å with H.", "binding": "No atom of it is within bonding distance of the surface, and it has no ordinary hydrogen bond.", "pair_that_comes_nearest_to_a_bond_ang": {"adsorbate F to surface Mo": 3.21}, "height_of_its_lowest_F_over_the_outermost_O_ang": 1.88, "its_most_changed_bonds_free_and_adsorbed_ang": {"S–F": [[1.574, 1.588], [1.574, 1.586], [1.574, 1.569], [1.574, 1.57]]}, "largest_move_in_the_slab_but_for_H_ang": {"Mo": 0.01}, "shortest_distance_to_its_periodic_images_ang": 7.89}, "parts_of_the_energy_eV": {"straining_the_slab": 0.0, "straining_the_adsorbate": 0.01, "joining_the_two_in_those_shapes": -0.34}, "rVV10's_term_within_the_whole_eV": -0.27, "bader_charges_e": {"net_on_the_adsorbate's_atoms": -0.04}, "dipole_of_the_free_adsorbate_debye": 0.0, "work_function_clean_and_covered_eV": [5.17, 4.96], "d_band_centre_of_the_clean_site_from_the_fermi_level_eV": {"Mo": -0.37}, "structure": {"about": "In Å, from the slab's nearest atom, with z along the outward normal.", "cell_ang": [[10.891, 0.0, 0.0], [-3.63, 10.268, 0.0], [0.0, 0.0, 29.0]], "adsorbate": ["S -2.85 0.45 3.02", "F -2.79 -0.71 1.94", "F -4.38 0.14 3.25", "F -3.24 1.48 1.88", "F -2.47 -0.59 4.14", "F -1.34 0.75 2.77", "F -2.92 1.60 4.08"], "nearest_atoms_of_the_slab": ["O 0.00 0.00 0.00", "O -0.90 2.57 0.00", "O -4.53 -2.57 0.00", "Mo -2.32 1.74 -1.18", "O -5.44 0.00 0.00", "Mo -4.01 -0.94 -1.12", "Mo -1.41 -0.83 -1.18", "Mo -4.92 1.62 -1.12", "O -6.35 2.57 0.00", "Mo -3.10 -3.51 -1.11"]}}, "as_the_other_functionals_relaxed_it": {"rev-vdW-DF2": {"lattice_longer_by_percent": 0.1, "distance_from_its_F_to_Mo_ang": 3.34}}, "orbital_levels_from_the_vacuum_eV": {"about": "An empty level within 1.2 eV of the vacuum is left out.", "r²SCAN+rVV10": {"free_adsorbate": {"highest_filled": -10.69, "lowest_empty": -2.46}}}, "runs_below": "They are those on the slab with its adsorbate, and any that ran out of memory. The references' had like inputs, and are left out with their warnings. The first steps were stopped after six on purpose, which the DFT code can call a failure.", "run_times": ["relaxations with a learned potential, and not DFT (79 atoms): 30 s on one shared H100.", "search for poses with the learned potential PET-MAD-S 1.6.0 and D3 (79 atoms): 1,052 s on 16 vCPUs (AMD EPYC).", "r²SCAN+rVV10 first steps from several poses in the DFT code, 4 runs (79 atoms): 834 to 2,546 s each on 8 vCPUs (AMD EPYC, Intel Xeon).", "r²SCAN+rVV10 relaxation, 7 runs (79 atoms): 257 to 1,989 s each on 8 vCPUs (AMD EPYC, Intel Xeon).", "r²SCAN+rVV10 single point, 4 runs (79 atoms): 217 to 587 s each on 16 vCPUs (AMD EPYC, Intel Xeon).", "run in the DFT code that needed more memory, 3 runs: 288 to 353 s each on 8 vCPUs (AMD EPYC, Intel Xeon).", "rev-vdW-DF2 relaxation, 2 runs (79 atoms): 532 to 997 s each on 8 vCPUs (Intel Xeon).", "rev-vdW-DF2 single point, 2 runs (79 atoms): 63 to 77 s each on 16 vCPUs (AMD EPYC).", "vdW-DF2 relaxation, 2 runs (79 atoms): 222 to 2,919 s each on 16 vCPUs (AMD EPYC, Intel Xeon).", "vdW-DF2 single point, 2 runs (79 atoms): 89 to 98 s each on 16 vCPUs (AMD EPYC, Intel Xeon)."]}